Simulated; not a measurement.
{"reaction": "[VO₃F]²⁻ + H₂O + H⁺ + e⁻ ⇌ [VOF(OH)₃]²⁻", "what": "Reduction of V(V) with 1 × fluoride, at a net charge of −2, to V(IV), with a proton for each electron", "ligand": {"name": "fluoride", "as_a_neutral_molecule": "HF", "SMILES_without_its_movable_protons,_and_with_its_donors_numbered": "[F-:1]"}, "about": "An equilibrium in water at 25 °C and infinite dilution, of the sort that decides what wet etches, cleans and polishes dissolve and keep in solution. A complex here has one central atom, and is given in its lowest form found, with whatever number of bound waters that has. Ions and ligands are crossed to fill series, so many of these species would really precipitate, polymerise or react further, or form too slowly to be seen, and none of that is considered.", "series": ["Reduction of M(V) with 1 × fluoride, at a net charge of −2, to M(IV), with a proton for each electron", "Reduction of V(V) with 1 × L, at a net charge of −2, to V(IV), with a proton for each electron", "Reduction of V(V) with n × fluoride, at a net charge of −2, to V(IV), with a proton for each electron", "Reduction of V(V) with 1 × fluoride, at a net charge of q, to V(IV), with a proton for each electron"], "method": {"solvent": "There are two models of the water, both inside a continuum. The fuller one gives each solute 12 explicit outer waters, beyond any that are bound to its centre. The other has no outer waters. The continuum has no hydrogen bonds, and hydrates small or highly charged ions too weakly, so without outer waters a reaction that neutralises charge is often too favourable by many powers of ten.", "structures": "The learned potential OrbMol-v2, with a cheap continuum and corrections from DFT, searched the number of bound waters, the donors, the protons' places, the shape and the conformation. The lowest forms were then relaxed in B3LYP-D4 by PySCF, in C-PCM water with SMD's radii, with def2-SVP on H to F, def2-TZVP on heavier atoms (less the main groups' f functions), and diffuse functions on N, chalcogens and halogens. They were ranked by their free energy in ωB97M-V, the main method, less 8 kJ/mol for each bound water, which is our estimate of its gain from outer waters. The lowest was given outer waters, as were any close second and any likely form with one or two more bound waters, which may last only among outer ones. The lowest of those was then taken, by that method and the potential's vibrations, or by DFT's own where those were in doubt. It's used in every method. The model with no outer waters uses the form from which that cluster was begun, which needn't be its own lowest. Except under its clusters, a species is described below as it is with no outer waters.", "outer_waters": "The learned potential searched about 250 arrangements of the outer waters on that form, and B3LYP-D4 relaxed the whole of the likeliest cluster in which the solute keeps its protons and ligands. Its vibrations are from one-sided differences of DFT's forces, less the potential's estimate of their anharmonic error. A solute X has the chemical potential of X(H₂O)₁₂, less that of (H₂O)₁₂ at a twelfth of the liquid's concentration. One minimum so stands for the liquid's many arrangements. Bound waters may come off as it relaxes, which leaves more than 12 outer ones, and those further ones are subtracted at water's own chemical potential. The solute's conformation isn't searched again among the waters, so it may keep an inner hydrogen bond that they would really open. A free ligand, or an ion with only water's ligands, usually has the mean of two or three independent searches. Any CCSD(T) value with outer waters is ωB97M-V's, plus what CCSD(T) changes in the reaction without them, in which each proton is for this counted as H₃O⁺ less H₂O. There is none if a species has another form among the waters.", "free_energies": "All methods share the terms for nuclear motion: a rigid rotor with B3LYP-D4's unscaled harmonic vibrations, from differences of its forces, with Grimme's free-rotor entropy for modes under about 100 cm⁻¹. Small imaginary wavenumbers, which waters' nearly free turns often give, count as real. The terms include the spin's multiplicity and the symmetry number, which for a complex and its clusters is that of its donors on the nearest ideal polyhedron, halved if it's chiral and its ligand isn't. A linear complex has the whole molecule's, if that is larger. Other forms, conformers and orbital degeneracy aren't counted. Solutes are at 1 mol/L, and water is the pure liquid.", "stand_ins": "So it searched again, with a closed-shell element standing in for the centre, for the forms and outer waters of [VO₃F]²⁻, and for the forms and outer waters of [VOF(OH)₃]²⁻. DFT relaxed both results with the real element, and the second was taken if it was clearly lower or a new form.", "energies": "Final energies are single points by PySCF, in the def2-TZVPD basis with density fitting, in SMD's continuum of water at 25 °C, with SMD18's radii for Br and I and at least 2 Å for each metal. Elements past Kr have def2's scalar-relativistic core potentials, and there is no other relativity, no spin–orbit coupling and no counterpoise correction. The second continuum is C-PCM, with 1.2 times the van der Waals radii (1.32 Å for H, and at least 2.4 Å for metals) and no surface tensions. The values in a vacuum are on the same structures. There most ions with two or more negative charges don't bind their last electrons, which only the basis holds in. Open shells are unrestricted. Several fillings of the centre's open shell were tried where its levels lie close.", "water": "With outer waters, a water molecule's chemical potential is the step from (H₂O)₁₂ to (H₂O)₁₃, by the means of about 16 searches of each. Without them, it's that of one molecule in the continuum, at 55.34 mol/L.", "electrons": "The electron is at the standard hydrogen electrode, with H₂ gas at 1 bar calculated in the same method.", "properties": "Charges, spins and Wiberg's bond orders are of ωB97M-V's orbitals in SMD, in intrinsic atomic orbitals that are built on the free atoms' Hartree–Fock orbitals. The frontier levels are that calculation's too, where the lowest empty one is often a diffuse state, and the dipole is about the centre of mass.", "tests": "Of 464 species that were searched again with twice the starts, 13 came out over 14 kJ/mol lower with outer waters, which is 2.5 powers of ten in a constant, and 13 as much higher. The largest fall was 25 kJ/mol. Of 925 searches of outer waters on ions that had several, 1 ended over 25 kJ/mol above their middle one, or the lower of two. Such a stray is left out, but wouldn't be noticed in a complex with a ligand, which nearly always has only one. In 189 reactions with no outer waters, ωB97M-V/def2-QZVPPD was 2.9 kJ/mol from the main method on average (4.2% of their free energies' mean size). In 189 reactions with no outer waters, ωB97M-V by Psi4 was 0.9 kJ/mol from the main method on average (1.3% of their free energies' mean size).", "runs": "The runs below include those on rival forms, whose warnings needn't apply to the forms that are used."}, "results": [{"model": "with 12 outer waters", "equation": "[VO₃F]²⁻ + H₂O + H⁺ + e⁻ ⇌ [VOF(OH)₃]²⁻", "known_error": "Against 76 potentials that were measured, or follow from measured constants, ωB97M-V's values with 12 outer waters were 0.20 V off on average (34% of their mean size), with a mean error of +0.12. The other methods' average misses were: PBE0-D3(BJ) 0.19, r²SCAN-D4 0.31, CCSD(T) 0.08 (on 12). Between like-charged cases that differ only in the ion or the ligand, the 104 changes were off by 35% of their measured mean size, and 96% of the 83 of 0.2 V or more had the right sign. Within one oxidation state, the 46 changes were off by 14% of their measured mean size, and 100% of the 35 of 0.2 V or more had the right sign. The check of ωB97M-V, whose marks were 0.3 V, 50% and 85%, was passed. For the 2 with this case's charges, the mean error was −0.12. Too few have this ion or this ligand to give an error for those.", "scatter": "Independent searches of one solute's outer waters scatter by about 6 kJ/mol, which here is a standard deviation of about 0.08 in the value.", "standard potential against the hydrogen electrode, in V": {"ωB97M-V": 0.67, "PBE0-D3(BJ)": 0.4, "r²SCAN-D4": -0.04}, "agreement": "The 3 methods differ in sign, and span 0.71, or 106% of ωB97M-V's value. They share the structures and the model of the water, whose errors aren't in that spread."}, {"model": "with no outer waters", "equation": "[VO₃F]²⁻ + H₂O + H⁺ + e⁻ ⇌ [VOF(OH)₃]²⁻", "known_error": "Against 76 potentials that were measured, or follow from measured constants, ωB97M-V's values with no outer waters were 0.47 V off on average (83% of their mean size), with a mean error of +0.43. The other methods' average misses were: PBE0-D3(BJ) 0.36, r²SCAN-D4 0.27, LC-ωPBE-D3(BJ) 0.44, CCSD(T) 0.29 (on 12). Between like-charged cases that differ only in the ion or the ligand, the 104 changes were off by 29% of their measured mean size, and 99% of the 83 of 0.2 V or more had the right sign. Within one oxidation state, the 46 changes were off by 18% of their measured mean size, and 100% of the 35 of 0.2 V or more had the right sign. The check of ωB97M-V, whose marks were 0.3 V, 50% and 85%, was missed. For the 2 with this case's charges, the mean error was −0.19. Too few have this ion or this ligand to give an error for those.", "standard potential against the hydrogen electrode, in V": {"ωB97M-V": 0.52, "PBE0-D3(BJ)": 0.29, "r²SCAN-D4": -0.17, "LC-ωPBE-D3(BJ)": 0.46}, "agreement": "The 4 methods differ in sign, and span 0.69, or 133% of ωB97M-V's value. They share the structures and the model of the water, whose errors aren't in that spread.", "in_another_continuum": {"ωB97M-V in C-PCM": 0.58}}], "change_per_unit_of_pH_V": -0.059, "free_energy's_parts_kJ_per_mol, with H₂ as the reductant": {"ωB97M-V energy in a vacuum": -152.5, "ωB97M-V SMD solvation": 52.1, "B3LYP-D4 nuclear motion, with spin and symmetry": 50.4, "total with no outer waters": -50.0, "ωB97M-V change to the model with outer waters": -14.2, "total with 12 outer waters": -64.3}, "species": [{"species": "[VO₃F]²⁻", "spin": "singlet", "coordination_number": 4, "shape": "tetrahedral", "bonds_to_the_centre": [{"donor": "F", "B3LYP-D4_lengths_Å": [1.844], "ωB97M-V_bond_orders": [0.53]}, {"donor": "O", "B3LYP-D4_lengths_Å": [1.671, 1.671, 1.671], "ωB97M-V_bond_orders": [1.46, 1.46, 1.46]}], "ωB97M-V_charges_e": {"V": 1.39, "F": -0.64, "O, on average": -0.92}, "ωB97M-V_levels_eV": {"highest filled": -9.212, "lowest empty": 1.019}, "ωB97M-V_dipole_D": 2.96, "ωB97M-V_SMD_solvation_energy_kJ_per_mol": -951.3, "B3LYP-D4_zero_point_energy_kJ_per_mol": 27.4, "symmetry_number": 3, "searched": {"relaxations by the learned potential": 528, "constitutions ranked by DFT": 21, "forms that DFT began to relax": 13}, "B3LYP-D4_harmonic_wavenumbers_cm⁻¹": "227 231 302 335 336 566 844 845 901", "B3LYP-D4_atoms_Å": "V 0.000 0.000 0.000; F 0.712 1.137 1.265; O -0.069 -1.534 0.659; O -1.530 0.547 -0.389; O 0.999 0.027 -1.339", "its_clusters_with_outer_waters": [{"hydrogen_bonds_given_to_the_outer_waters": 0, "hydrogen_bonds_taken_from_them": 8, "ωB97M-V_charge_on_them_e": -0.54, "B3LYP-D4_bonds_to_the_centre_Å": {"F": [1.833], "O": [1.649, 1.68, 1.683]}, "ωB97M-V_chemical_potential_less_that_with_no_outer_waters_kJ_per_mol": -31.7}], "the_first_cluster's_B3LYP-D4_atoms_Å": "V 0.000 0.000 0.000; F 0.370 0.165 1.788; O -0.278 -1.620 -0.362; O -1.366 0.912 -0.349; O 1.290 0.563 -0.859; O 3.111 -1.227 -1.895; H 2.552 -2.040 -1.928; H 2.501 -0.548 -1.517; O 1.247 -3.284 -1.903; H 0.658 -2.685 -1.381; H 1.408 -4.039 -1.294; O -0.205 -3.677 1.465; H -1.144 -3.982 1.429; H -0.185 -2.930 0.818; O -2.526 0.247 -2.799; H -2.108 0.517 -1.949; H -2.798 -0.669 -2.634; O -3.670 -0.426 0.436; H -2.881 0.130 0.232; H -3.550 -1.191 -0.163; O -2.935 -4.157 1.266; H -3.159 -3.409 1.870; H -2.936 -3.736 0.377; O -2.676 -2.626 -1.056; H -2.661 -2.950 -1.969; H -1.765 -2.268 -0.876; O -3.343 -1.855 2.803; H -3.436 -1.273 2.011; H -2.404 -1.756 3.085; O 3.876 -0.496 -4.417; H 3.607 -0.760 -3.500; H 4.837 -0.387 -4.368; O -0.625 -1.780 3.491; H -0.408 -2.531 2.892; H -0.268 -1.007 3.009; O 1.510 -5.293 0.061; H 1.056 -6.112 -0.188; H 0.861 -4.803 0.628; O -0.901 3.368 -1.462; H 0.015 3.329 -1.773; H -1.058 2.481 -1.053"}, {"species": "[VOF(OH)₃]²⁻", "spin": "doublet", "spins_tried": ["doublet"], "ωB97M-V_⟨S²⟩": 0.759, "coordination_number": 5, "shape": "distorted square pyramidal", "opposite_each_other": ["F and OH"], "bonds_to_the_centre": [{"donor": "F", "B3LYP-D4_lengths_Å": [1.948], "ωB97M-V_bond_orders": [0.42]}, {"donor": "O", "B3LYP-D4_lengths_Å": [1.64], "ωB97M-V_bond_orders": [1.72]}, {"donor": "OH", "B3LYP-D4_lengths_Å": [1.938, 1.941, 1.952], "ωB97M-V_bond_orders": [0.57, 0.56, 0.55]}], "ωB97M-V_charges_e": {"V": 1.43, "F": -0.72, "OH, on average": -0.63, "O": -0.81}, "ωB97M-V_spin_on_the_centre": 1.07, "most_positive_proton": {"on": "O", "ωB97M-V_charge_e": 0.365, "B3LYP-D4_bond_length_Å": 0.968}, "ωB97M-V_levels_eV": {"highest filled": -8.442, "lowest empty": 0.971}, "ωB97M-V_dipole_D": 2.43, "ωB97M-V_SMD_solvation_energy_kJ_per_mol": -930.1, "B3LYP-D4_zero_point_energy_kJ_per_mol": 114.8, "symmetry_number": 1, "searched": {"relaxations by the learned potential": 264, "constitutions ranked by DFT": 11, "forms that DFT began to relax": 12}, "B3LYP-D4_harmonic_wavenumbers_cm⁻¹": "89 210 231 244 262 284 296 327 399 402 415 476 527 528 720 729 752 919 3789 3796 3798", "B3LYP-D4_atoms_Å": "V 0.000 0.000 0.000; F 1.907 -0.398 0.011; O -0.033 -1.023 1.649; O 0.119 -0.366 -1.899; O -1.867 -0.536 -0.187; O -0.044 1.613 0.294; H 0.881 -1.133 1.953; H -0.767 -0.467 -2.277; H -2.249 -0.752 0.676", "its_clusters_with_outer_waters": [{"hydrogen_bonds_given_to_the_outer_waters": 3, "hydrogen_bonds_taken_from_them": 8, "ωB97M-V_charge_on_them_e": -0.56, "B3LYP-D4_bonds_to_the_centre_Å": {"F": [1.941], "O": [1.655], "OH": [1.914, 1.928, 1.945]}, "ωB97M-V_chemical_potential_less_that_with_no_outer_waters_kJ_per_mol": -36.9}], "the_first_cluster's_B3LYP-D4_atoms_Å": "V 0.000 0.000 0.000; F 1.924 0.037 -0.253; O 0.389 -0.759 1.714; O -0.047 -0.536 -1.869; O -1.702 -0.900 0.115; O -0.356 1.607 0.175; H 1.284 -0.497 2.004; H -0.918 -0.876 -2.147; H -2.044 -1.029 1.016; O -0.070 1.545 -3.584; H -0.371 1.164 -4.422; H -0.007 0.769 -2.959; O -1.200 0.352 3.592; H -1.532 1.165 3.149; H -0.593 -0.058 2.915; O 2.742 0.589 2.905; H 2.596 0.508 3.859; H 2.248 1.404 2.644; O -4.544 1.089 1.218; H -5.445 1.446 1.214; H -4.315 0.897 0.272; O -2.620 -1.227 -3.262; H -3.059 -0.605 -2.636; H -2.442 -0.696 -4.052; O 1.325 2.806 2.016; H 0.744 3.156 2.708; H 0.711 2.408 1.353; O -1.938 2.673 -1.826; H -1.385 2.414 -1.053; H -1.386 2.370 -2.582; O -3.411 -1.070 2.667; H -2.657 -0.606 3.100; H -3.897 -0.354 2.207; O 3.549 -1.707 -1.459; H 3.003 -1.067 -0.946; H 2.995 -1.854 -2.256; O -3.522 0.441 -1.222; H -3.050 1.265 -1.486; H -2.828 -0.077 -0.701; O 1.611 -1.855 -3.496; H 1.801 -1.244 -4.223; H 0.996 -1.347 -2.890; O -2.233 2.471 2.030; H -1.605 2.204 1.322; H -3.088 2.064 1.767"}], "run_times": ["a search by a learned potential (OrbMol-v2, with a cheap continuum), with single points by B3LYP-D4 in C-PCM water in PySCF, 2 runs (3 to 14 atoms): 18 to 72 s each on 8 vCPUs (AMD EPYC).", "relaxation of the likeliest forms by B3LYP-D4 in C-PCM water, in PySCF, 4 runs (3 to 8 atoms): 17 to 86 s each on 4 vCPUs (AMD EPYC, Intel Xeon).", "a search by a learned potential (OrbMol-v2, with a cheap continuum), with single points and forces by B3LYP-D4 in C-PCM water in PySCF, 2 runs (12 to 14 atoms): 173 to 245 s each on 8 vCPUs (AMD EPYC, Intel Xeon).", "a search by a learned potential (OrbMol-v2, with a cheap continuum and a closed-shell stand-in for the centre), with single points by B3LYP-D4 in C-PCM water in PySCF (14 atoms): 73 s on 8 vCPUs (AMD EPYC).", "a search by a learned potential (OrbMol-v2, with a cheap continuum and a closed-shell stand-in for the centre), with single points and forces by B3LYP-D4 in C-PCM water in PySCF, 2 runs (12 to 14 atoms): 162 to 260 s each on 8 vCPUs (AMD EPYC).", "relaxation of the likeliest forms by B3LYP-D4 in C-PCM water, in PySCF, 3 runs (11 to 12 atoms): 62 to 427 s each on 8 vCPUs (AMD EPYC).", "vibrations by B3LYP-D4 in C-PCM water, in PySCF, 4 runs (2 to 9 atoms): 5 to 208 s each on 4 vCPUs (AMD EPYC).", "def2-TZVPD single points in PySCF, in four functionals in SMD water, and in ωB97M-V also in C-PCM and a vacuum, 7 runs (2 to 9 atoms): 5 to 298 s each on 4 vCPUs (AMD EPYC, Intel Xeon).", "a search for forms with more bound waters by a learned potential (OrbMol-v2, with a cheap continuum), with single points by B3LYP-D4 in C-PCM water in PySCF, 2 runs (11 to 12 atoms): 40 to 42 s each on 8 vCPUs (AMD EPYC).", "a search of outer waters by a learned potential (OrbMol-v2, with a cheap continuum), 3 runs (41 to 48 atoms): 584 to 1,231 s each on 32 vCPUs (AMD EPYC).", "relaxation with outer waters by B3LYP-D4 in C-PCM water, in PySCF, 6 runs (41 to 48 atoms): 956 to 6,368 s each on 16 vCPUs (AMD EPYC, Intel Xeon).", "a search of outer waters by a learned potential (OrbMol-v2, with a cheap continuum), with a closed-shell stand-in for the centre, 3 runs (41 to 48 atoms): 671 to 1,311 s each on 32 vCPUs (AMD EPYC, Intel Xeon).", "vibrations with outer waters by B3LYP-D4 in C-PCM water, in PySCF, 3 runs (41 to 45 atoms): 1,605 to 1,814 s each on 32 vCPUs (AMD EPYC, Intel Xeon).", "def2-TZVPD single points in PySCF, in three functionals in SMD water, 3 runs (41 to 48 atoms): 739 to 1,241 s each on 16 vCPUs (AMD EPYC).", "relaxation by B3LYP-D4 in C-PCM water, in PySCF (2 atoms): 17 s on 4 vCPUs (AMD EPYC)."]}